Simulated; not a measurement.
{"formula": "TaIrSn", "space_group": "F-43m", "property": "Bader charges", "method": {"name": "r²SCAN, with Bader's analysis of the density", "program": "our DFT code", "known_error": "In our tests on over 100 crystals, our DFT code's and VASP's mean charges of an element differed by 0.01 e in the median, and by about 0.3 e at most, in perchlorates, where our DFT code's match a calculation with all the electrons."}, "notes": ["A Bader charge is not an oxidation state: in a salt it's usually smaller, and in an alloy it also counts how the atoms share the space.", "Our own script averages the atoms' charges, and gives any maximum of the density on a bond between two like atoms of a non-metal or metalloid to those atoms.", "The values leave out spin–orbit coupling.", "The remaining notes are on the crystal's structure and ground state.", "In an intermetallic compound, boride, carbide or silicide of a transition metal, the gap in r²SCAN can be too wide as well as too narrow."], "values": {"mean_charges_e": {"Ta": 1.5, "Ir": -1.91, "Sn": 0.4}, "mean_basin_volumes_Å3": {"Ta": 15.4, "Ir": 24.6, "Sn": 19.4}}, "structure": {"cell": {"a": 6.194}, "sites": [["Ta", "4a", 0, 0, 0], ["Ir", "4c", 0.25, 0.25, 0.25], ["Sn", "4b", 0.5, 0.5, 0.5]], "relaxed_in": "r²SCAN", "starting_structure": "a calculated one from the Alexandria database"}, "ground_state": {"method": "r²SCAN", "program": "our DFT code", "energy_above_hull_meV_per_atom": 0, "magnetic_order": "none"}, "run_times": {"this_property": ["Our DFT code, r²SCAN single point with Bader charges (3 atoms, 9×9×9 k-mesh): 10 s on 4 vCPUs (AMD EPYC)."]}}